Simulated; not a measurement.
{"formula": "Ca3Rh", "space_group": "Cmcm", "property": "orbital make-up of the electronic states", "method": {"name": "r²SCAN+rVV10, with Löwdin's projections of the states", "program": "our DFT code", "known_error": "In our tests on 61 crystals, our DFT code and VASP agreed within 0.05 eV on a centre and 1 point on a share nine times in ten, but another choice of orbitals often changes a share by 10 to 60% of itself, and typically moves a centre by 0.1 eV, or by 0.3 for an early metal's d and 0.7 for a metal's p."}, "notes": ["Our DFT code projects the states on free atoms' orbitals, made orthogonal by Löwdin's method, and our own script averages over energy, so counts and shares are approximate.", "A shell's centre is the mean energy of the middle 80% of its filled states, over all its element's atoms, and its marks are the means around their 10% and 90% points. Its count includes its share of the bonds, so a formally empty shell has one too.", "Energies are from the Fermi level, and states are counted down to −12 eV. A shell may have gaps between its marks, so its centre is a mean and needn't be a level. Weight in a distant band can pull a mark far out, and the centre too.", "Densities of states are of both spins, and are converged to about 5%, except beside narrow peaks and in dips. Those at the Fermi level are averaged over about 0.1 eV, so beside a steep edge they take in its tail.", "The rest of the states lies in shells that aren't named, such as most elements' outer s, or in no orbital, as between the atoms. Most metals' empty p shells aren't projected on, so their neighbours' counts and shares take in part of that weight.", "The empty d shell of Ca is projected on for the shares, and not for the counts.", "The d shell of Ca is wide enough to take in part of the neighbours' states, so its weight at the Fermi level can be too high."], "caution": "The crystal's structure or ground state is in some doubt; see the notes after the results.", "structure": {"cell": {"a": 4.034, "b": 12.504, "c": 9.378}, "sites": [["Ca", "4c", 0, 0.083, 0.25], ["Ca", "8f", 0, 0.3496, 0.069], ["Rh", "4c", 0, 0.7452, 0.25]], "relaxed_in": "r²SCAN+rVV10", "starting_structure": "a calculated one from the Alexandria database"}, "values": {"filled_shells": {"Rh 4d": {"electrons_per_atom": 9.1, "centre_eV": -1.79, "lower_mark_eV": -2.2, "upper_mark_eV": -1.3}}, "states_at_the_fermi_level_per_eV_per_atom": 0.6, "mean_states_per_eV_per_atom_in_ranges_from_the_fermi_level": {"−1.5 to 0 eV": 0.56, "−0.3 to 0 eV": 0.52, "0 to 0.3 eV": 0.56, "0 to 1.5 eV": 0.84}, "shares_at_the_fermi_level_percent": {"Ca 3d": 53, "Rh 4d": 12, "the rest": 36}, "states_at_the_fermi_level_per_eV_per_atom_of_its_element": {"Ca 3d": 0.42, "Rh 4d": 0.28}}, "ground_state": {"method": "r²SCAN+rVV10", "program": "our DFT code", "energy_above_hull_meV_per_atom": 12, "magnetic_order": "none"}, "notes_on_the_results": {"notes": ["Within 1.5 eV of the Fermi level the density of states, per eV and atom and averaged over about 0.1 eV, is highest (1.28) at +1.30 eV. Within 1.5 eV of the Fermi level it is lowest (0.38) at −0.35 eV.", "The remaining notes are on the crystal's structure and ground state.", "The crystal lies 12 meV per atom above another structure of this formula, one built by analogy with a form of Eu₃Rh, in space group Pnma."]}, "run_times": {"this_property": ["Our DFT code, r²SCAN+rVV10 single point with density of states, 2 runs (8 atoms, 324 k-points, 2,023-point k-mesh for the density of states): 23 to 24 s each on 16 vCPUs (AMD EPYC).", "Of these, the runs added for the analysis of the shells (methods run: r²SCAN+rVV10) used 6.4 vCPU-minutes.", "Of these, the runs added for the analysis of the Fermi level (methods run: r²SCAN+rVV10) used 6.1 vCPU-minutes.", "A calculation may also rest on runs that weren't added for it."]}}